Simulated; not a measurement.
{"formula": "FePt3Zn", "space_group": "C2/c", "property": "magnetic moments under pressure", "method": {"name": "r²SCAN, from cells of slightly less and more volume with the shape and atoms relaxed, at 0 K", "program": "dft", "known_error": "In our tests of r²SCAN on three strongly magnetic metals, the net moment's fall with pressure was within 12% of the measured one in two of them, but three times too small in YFe₂, and in 29 crystals whose d ln m/d ln V was 1 or more, another meta-GGA found no magnetic order in half, and typically differed by a factor of two in the rest."}, "notes": ["The values leave out spin–orbit coupling.", "The remaining notes are on the crystal's structure and ground state.", "r²SCAN puts the magnetic metals Cr, Fe and Co too low in energy beside many of their compounds, so one that has been made can seem unstable, most of all where that element is among its competing phases.", "r²SCAN can give a metal moments that are too large, or that the real one lacks, and can choose the wrong order."], "structure": {"cell": {"a": 4.529, "b": 14.481, "c": 4.532, "beta": 103.88}, "sites": [["Fe", "4e", 0, 0.1469, 0.25], ["Pt", "4e", 0, 0.5599, 0.25], ["Pt", "4e", 0, 0.7504, 0.25], ["Pt", "4e", 0, 0.9425, 0.25], ["Zn", "4e", 0, 0.3495, 0.25]], "relaxed_in": "r²SCAN", "starting_structure": "a calculated one from the Alexandria database"}, "values": {"log_moment_slope_with_log_volume": 0.39, "hydrostatic_bulk_modulus_GPa": 211}, "ground_state": {"method": "r²SCAN", "program": "dft", "energy_above_hull_meV_per_atom": 52, "magnetic_order": "ferromagnetic"}, "notes_on_the_results": {"notes": ["With 2% less and more volume (steps of 0.02 in ln V), and the shape and atoms relaxed, in the same magnetic order, the pressure changes by +4.45 and −4.00 GPa, which is a bulk modulus of 211 GPa. Each 1% of volume changes a by 0.31%, b by 0.37% and c by 0.32%, and the angles too.", "The integral of the spin density's size, which is 0.88 μB per atom, changes by −0.80% when squeezed and by +0.77% when stretched, so d ln m/d ln V is 0.39. The net moment changes by −0.030 and +0.029 μB per formula unit."]}, "run_times": {"this_property": ["r²SCAN relaxation in a fixed cell, 9 runs (10 atoms, 675 k-points, spin-polarised): from 34 s (2 steps) to 86 s (3 steps) on 16 vCPUs (Intel Xeon), summing to 9.7 min."]}}